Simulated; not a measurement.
{"formula": "La4MgIn12", "space_group": "Im-3m", "property": "Bader charges", "method": {"name": "r²SCAN, with Bader's analysis of the density", "program": "our DFT code", "known_error": "In our tests on over 100 crystals, our DFT code's and VASP's mean charges of an element differed by 0.01 e in the median, and by about 0.3 e at most, in perchlorates, where our DFT code's match a calculation with all the electrons."}, "notes": ["Sites are numbered by element in the order of the structure's list, and are given only where an element's atoms differ by 0.05 e or more.", "A Bader charge is not an oxidation state: in a salt it's usually smaller, and in an alloy it also counts how the atoms share the space.", "Our own script averages the atoms' charges, and gives any maximum of the density on a bond between two like atoms of a non-metal or metalloid to those atoms.", "Electrons between the atoms, as in an electride, count as an atom's unless the density has a maximum there."], "structure": {"cell": {"a": 9.714}, "sites": [["La", "8c", 0.25, 0.25, 0.25], ["Mg", "2a", 0, 0, 0], ["In", "12d", 0.25, 0, 0.5], ["In", "12e", 0.3011, 0, 0]], "relaxed_in": "r²SCAN", "starting_structure": "a calculated one from the Alexandria database"}, "values": {"mean_charges_e": {"La": 1.33, "Mg": 1.46, "In": -0.56}, "charges_of_unlike_sites_e": {"In1": -0.43, "In2": -0.7}, "mean_basin_volumes_Å3": {"La": 24.9, "Mg": 7.7, "In": 29.2}}, "ground_state": {"method": "r²SCAN", "program": "our DFT code", "energy_above_hull_meV_per_atom": 11, "magnetic_order": "none"}, "run_times": {"this_property": ["Our DFT code, r²SCAN single point with Bader charges (17 atoms, 6×6×6 k-mesh): 39 s on 4 vCPUs (AMD EPYC)."]}}